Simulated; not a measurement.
{"formula": "BaCuF6", "space_group": "P-1", "property": "magnetic ordering temperature, exchange couplings and magnons", "method": {"name": "r²SCAN fit to collinear orders' energies, with a classical Monte Carlo", "program": "The DFT code and UppASD 6.0.2", "known_error": "Our tests had too few crystals with such spins to give its error."}, "notes": ["The couplings are from the energies of collinear orders, with the relaxed crystal held. 36 runs were made, in cells of up to 32 atoms. The k-meshes have 40 to 100 points.", "The Curie–Weiss temperature is much rougher than an ordering temperature, and can have the wrong sign where couplings compete.", "With the same couplings, quantum spins S would have mean-field and Curie–Weiss temperatures (S + 1)/S times as large as these classical ones.", "The remaining notes are on the crystal's structure and ground state.", "r²SCAN can choose the wrong magnetic order, or give one to a crystal that really has none."], "caution": "Some of these results are doubtful; see the notes after them.", "structure": {"cell": {"a": 4.655, "b": 4.839, "c": 4.952, "alpha": 97.47, "beta": 98.89, "gamma": 98.61}, "sites": [["Ba", "1a", 0, 0, 0], ["Cu", "1h", 0.5, 0.5, 0.5], ["F", "2i", 0.185, 0.5669, 0.282], ["F", "2i", 0.2782, 0.1919, 0.5661], ["F", "2i", 0.4235, 0.731, 0.8158]], "relaxed_in": "r²SCAN", "starting_structure": "a calculated one from the Open Quantum Materials Database"}, "values": {"neel_temperature_K": null}, "ground_state": {"method": "r²SCAN", "program": "dft", "energy_above_hull_meV_per_atom": 2, "magnetic_order": "antiferromagnetic"}, "notes_on_the_results": {"notes": ["This fit gave KCuF₃ five times its measured temperature, so with spins on Cu none of the figures below is given as a value.", "They are fitted to E = −Σ J e·e over pairs of unit vectors, so a positive J favours parallel spins. There are 14 couplings, out to 9.3 Å, which take in those of longer bonds. Of the couplings, 3 are too small to tell from none, and taken as none. The fit misses the energies by 0.00 meV per spin, where those energies span 2.8 meV per spin. The spins are Cu 1.0 μB, by the orders' net moments.", "The chief couplings in meV, each with the first atom's number of such neighbours and how their spins lie: Cu–Cu −0.31 (2 at 4.65 Å, opposed), −0.52 (2 at 4.84 Å, opposed), +0.06 (2 at 4.95 Å, parallel), +0.28 (2 at 6.19 Å, parallel), +0.16 (2 at 6.25 Å, opposed), −0.70 (2 at 6.46 Å, opposed), +0.02 (2 at 7.20 Å, parallel), −0.01 (2 at 7.36 Å, opposed), +0.02 (2 at 8.69 Å, parallel), +0.01 (2 at 8.73 Å, parallel), −0.18 (2 at 8.79 Å, parallel).", "All of one atom's couplings add up to: Cu +3.16 meV. In such a sum each counts as positive where it favours this order. In the model, parallel spins lie 2.7 meV per spin above this order, with the structure held.", "In the model this order is stable against every small turn, so no spiral, canting or other order lies lower.", "In a classical Monte Carlo (UppASD) it orders at 7.9 K, against 12 K in mean field. The Curie–Weiss temperature is −9.1 K for these classical spins.", "Magnons, by UppASD's linear spin-wave theory without anisotropy: their band is 8.1 meV wide, and long waves travel at 4.0 km/s in the fastest direction and 0.78 in the slowest.", "The remaining notes are on the crystal's structure and ground state.", "Without a U, the gap in r²SCAN of a compound with moments on an open d shell can be several times too narrow."]}, "run_times": {"this_property": ["r²SCAN single point, 36 runs (spin-polarised): from 8 s (16 atoms, 80 k-points) to 28 s (32 atoms, 48 k-points) on 16 vCPUs, summing to 10 min.", "UppASD, classical Heisenberg Monte Carlo temperature scan with the model's ground state and spin waves (2 spins and 22 couplings per cell, supercells of some thousands of spins): 22 s on 16 vCPUs (AMD EPYC).", "Together these used 2.8 vCPU-hours."]}}